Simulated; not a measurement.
{"formula": "Y2Zn2Ge3", "space_group": "Cmcm", "property": "plasma frequency and Fermi velocity", "method": {"name": "r²SCAN", "program": "The DFT code and BoltzTraP2 26.3.1", "known_error": "In our tests on 28 metals, its plasma frequencies missed the measured ones by 13% in the median and were mostly too high, most of all in the magnets Fe and FeSn, at 1.7 and 2.6 times the measured."}, "notes": ["BoltzTraP2 interpolated the bands from 2300 irreducible k-points. The sums over the Fermi surface are at 300 K, without spin–orbit coupling. The plasma frequency is Drude's, unscreened. All electrons are taken to have one mean free path λ, which isn't calculated. Correlations that make electrons heavier are left out."], "values": {"plasma_frequency_eV": 2.24, "rms_fermi_velocity_1e5_m_per_s": 4.74, "resistivity_times_mean_free_path_1e-16_ohm_m2": 50.8, "lowest_plasma_frequency_eV": 2.0, "highest_plasma_frequency_eV": 2.47, "resistivity_times_mean_free_path_along_best_axis_1e-16_ohm_m2": 43.5, "resistivity_times_mean_free_path_along_worst_axis_1e-16_ohm_m2": 62.0}, "structure": {"cell": {"a": 4.186, "b": 20.156, "c": 6.615}, "sites": [["Y", "4c", 0, 0.035, 0.25], ["Y", "4c", 0, 0.8447, 0.25], ["Zn", "8f", 0, 0.3103, 0.5513], ["Ge", "4c", 0, 0.2206, 0.25], ["Ge", "8f", 0, 0.4312, 0.0569]], "relaxed_in": "r²SCAN", "starting_structure": "a calculated one from the Alexandria database"}, "ground_state": {"method": "r²SCAN", "program": "dft", "energy_above_hull_meV_per_atom": 116, "magnetic_order": "none"}, "notes_on_the_results": {"notes": ["The plasma frequency is 2.47 eV along a, 2.22 along c and 2.00 along b, with a root mean square of 2.24. On their own k-mesh, these sums have 0.17 states per eV and atom at the Fermi level.", "The resistivity times λ is 43.5 × 10⁻¹⁶ Ω m² along a, 50.2 along c and 62.0 along b, with a harmonic mean of 50.8."]}, "run_times": {"this_property": ["r²SCAN single point with band energies, 10 runs (14 atoms, 200 k-points): from 10 s (bands at 62 k-points) to 88 s (bands at 1,150 k-points) on 16 vCPUs, summing to 7.4 min.", "BoltzTraP2, band interpolation and Boltzmann transport, 5 runs (14 atoms, 7 bands): from 2 s (62 irreducible k-points) to 29 s (2,300 irreducible k-points) on 4 vCPUs (AMD EPYC), summing to 44 s.", "Together these used 2.0 vCPU-hours."]}}